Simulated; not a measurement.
{"formula": "InGa5As4", "space_group": "R3m", "property": "Seebeck coefficient against doping and temperature", "of": {"carriers": "electrons"}, "method": {"name": "Boltzmann equation at a constant relaxation time, on r²SCAN's bands with spin–orbit coupling and without rVV10", "program": "The DFT code and BoltzTraP2 26.3.1", "known_error": "In our tests on six undoped semimetals at 300 K, it had the wrong sign in four, and missed the measured coefficients by 9 to 177 μV/K. In later tests with the DFT code on ScAs and WSi₂, whose bands overlap by over 1 eV, it had the right signs, and missed their small coefficients by up to 7 μV/K. Our only test on a doped crystal whose bands overlap by over 0.1 eV in r²SCAN was Cu₃SbSe₄, which is really a semiconductor, and there it missed measured coefficients by up to 340 μV/K. Our checks add no k-points between the lines that a note describes, so a value can occasionally be off by several times what they show, above all where many bands cross near an edge, as in a supercell."}, "notes": ["Each mass is that of one parabolic band with as many electrons and the same conductivity or Seebeck coefficient. Those are of the electrons alone, and count the undoped crystal's own among them.", "While one sign of carrier conducts, the coefficient depends on how the relaxation time changes with energy, and not on its length. The second set of values has scattering in proportion to the density of states, which in doped crystals missed measurements by more, nearly always falling short, and sometimes had the wrong sign. Among undoped semimetals it had the measured sign in CoSi, NbP, NbAs, TaAs and ScAs, but on r²SCAN's bands not in Fe₂VAl.", "Doping only moves the Fermi level in the static crystal's bands, which is crude at 10²¹ per cm³. Phonon drag and polarons are left out, and whether the crystal can be so doped or so heated isn't calculated."], "caution": "Some of these results are doubtful; see the notes after them.", "values": {"net_doping_per_cm3": [1e+18, 1e+19, 1e+20, 1e+21], "seebeck_coefficient_microvolt_per_K": {"300 K": [-4, -4, -4, -2], "600 K": [-6, -6, -7, -5], "900 K": [-9, -9, -9, -7]}, "seebeck_coefficient_with_scattering_by_density_of_states_microvolt_per_K": {"300 K": [-15, -14, -9, -3], "600 K": [-27, -26, -22, -5], "900 K": [-35, -34, -30, -9]}, "seebeck_coefficient_by_axis_microvolt_per_K": {"a": {"300 K": [-4, -4, -4, -2], "600 K": [-7, -7, -7, -5], "900 K": [-10, -10, -10, -7]}, "c": {"300 K": [30, 28, 14, -1], "600 K": [102, 100, 81, -1], "900 K": [155, 154, 143, 11]}}, "conductivity_over_relaxation_time_1e18_per_ohm_m_s": {"300 K": [170, 170, 170, 200], "600 K": [170, 170, 170, 200], "900 K": [170, 170, 180, 200]}, "conductivity_over_relaxation_time_by_axis_1e18_per_ohm_m_s": {"a": {"300 K": [260, 260, 260, 290], "600 K": [260, 260, 260, 290], "900 K": [260, 260, 260, 290]}, "c": {"300 K": [3.2, 3.1, 3.0, 2.8], "600 K": [4.2, 4.2, 3.7, 2.8], "900 K": [5.9, 5.8, 5.1, 2.9]}}, "undoped_seebeck_coefficient_microvolt_per_K": {"300 K": -4, "600 K": -6, "900 K": -9}, "undoped_seebeck_coefficient_with_scattering_by_density_of_states_microvolt_per_K": {"300 K": -15, "600 K": -27, "900 K": -35}, "undoped_seebeck_coefficient_by_axis_microvolt_per_K": {"a": {"300 K": -4, "600 K": -7, "900 K": -10}, "c": {"300 K": 30, "600 K": 102, "900 K": 155}}, "undoped_conductivity_over_relaxation_time_1e18_per_ohm_m_s": {"300 K": 170, "600 K": 170, "900 K": 170}, "undoped_conductivity_over_relaxation_time_by_axis_1e18_per_ohm_m_s": {"a": {"300 K": 260, "600 K": 260, "900 K": 260}, "c": {"300 K": 3.2, "600 K": 4.3, "900 K": 5.9}}, "undoped_carriers_of_each_sign_per_cm3": {"300 K": 1.9e+21, "600 K": 1.9e+21, "900 K": 1.9e+21}, "fermi_level_above_the_conduction_band_bottom_eV": {"300 K": [0.92, 0.92, 0.95, 1.24], "600 K": [0.92, 0.92, 0.95, 1.24], "900 K": [0.93, 0.94, 0.96, 1.24]}, "conductivity_mass_in_electron_masses": {"300 K": [0.56, 0.56, 0.56, 0.59], "600 K": [0.56, 0.56, 0.56, 0.59], "900 K": [0.56, 0.56, 0.56, 0.6]}, "seebeck_mass_in_electron_masses": {"300 K": [0.32, 0.32, 0.31, null], "600 K": [0.32, 0.32, 0.32, 0.27], "900 K": [0.32, 0.32, 0.32, 0.27]}, "highest_power_factor_over_relaxation_time_1e10_W_per_m_K2_s": {"300 K": 0.23, "600 K": 0.76, "900 K": 1.4}, "doping_at_that_power_factor_per_cm3": {"300 K": 8e+19, "600 K": 2e+20, "900 K": 3e+20}, "seebeck_coefficient_at_that_power_factor_microvolt_per_K": {"300 K": -4, "600 K": -7, "900 K": -9}, "overlap_of_these_bands_eV": 3.1}, "structure": {"cell": {"a": 3.966, "c": 51.938}, "sites": [["In", "3a", 0, 0, 0], ["Ga", "3a", 0, 0, 0.0508], ["Ga", "3a", 0, 0, 0.24], ["Ga", "3a", 0, 0, 0.4475], ["Ga", "3a", 0, 0, 0.6363], ["Ga", "3a", 0, 0, 0.8437], ["As", "3a", 0, 0, 0.1931], ["As", "3a", 0, 0, 0.4006], ["As", "3a", 0, 0, 0.5897], ["As", "3a", 0, 0, 0.7968]], "relaxed_in": "r²SCAN+rVV10", "starting_structure": "a calculated one from the Materials Project"}, "ground_state": {"method": "r²SCAN+rVV10", "program": "dft", "energy_above_hull_meV_per_atom": 61, "magnetic_order": "none"}, "notes_on_the_results": {"notes": ["The undoped crystal's own electrons and holes change the coefficient by 10 μV/K or more up to 10²¹ per cm³ at 300 K, up to 10²¹ at 600 K and up to 10²¹ at 900 K, and the second set's often at heavier doping and lower temperature too. Those values hang on the overlap, and on giving electrons and holes the same relaxation time. r²SCAN can close a real gap. HSE06 gives these bands no gap.", "The bands have an overlap of 3.10 eV, against an overlap of 2.97 eV without spin–orbit coupling. A narrow gap or an overlap can change much with the method, and these results with it.", "The sums count the calculated bands' states within 1.2 eV of the band edges, with BoltzTraP2's limit on the Fermi function's argument (fd._FD_XMAX) set to 60. For the second set, our script finds the mean squared velocity at each energy in bins of 0.005 meV, on up to eight randomly shifted k-meshes.", "BoltzTraP2 interpolated the bands from 4,053 k-points that symmetry leaves distinct, and misses further points in and around the overlap by about 1 meV. The crystal's lattice planes lie up to 17.3 Å apart, so each k-point near a band edge was put on a line of 16 across the zone, at right angles to those planes. As a check, the sums were repeated with lines of half as many, and with a Fourier series that is smoother from one line to the next, and on a coarser mesh of the interpolated bands, each time with other random shifts. That changes the given tables of Seebeck coefficients and conductivities by 1% or less, with a coefficient's size taken as at least 86 μV/K and at most 500. Any that it changes by over 5%, or doesn't give, is null, as is an axis's coefficient wherever its conductivity is. So is any mass or power factor that rests on one, or itself changes by over 10%, or whose best doping isn't settled.", "If the real crystal has a gap, even HSE06 may leave it too narrow or closed, since the structure was relaxed without one, which can move the bonds that set it.", "The undoped values hang on the overlap, and the coefficient above all on the assumption that electrons and holes have the same relaxation time.", "The values without an axis are for grains of all orientations side by side. It can conduct under 5% as well along c as it does at best, so the coefficient there is of little use, and a few carriers of the other sign can set it.", "The highest power factor is sought among the dopings of 10¹⁷ to 10²¹ per cm³ that give the coefficient the carriers' own sign, and leave the Fermi level within 0.5 eV of the overlap. At 300, 600 and 900 K its coefficient is under 100 μV/K in size, so the carriers' own conduction of heat would leave a poor thermoelectric."]}, "run_times": {"this_property": ["r²SCAN single point, 2 runs (10 atoms): 6 s (49 k-points) and 23 s (400 k-points) on 4 vCPUs (AMD EPYC).", "r²SCAN single point with band energies (10 atoms, 200 k-points, bands at 148 k-points): 13 s on 16 vCPUs (AMD EPYC).", "r²SCAN+SOC single point with band energies, 6 runs (10 atoms, 256 k-points): from 22 s (bands at 24 k-points) to 1.8 min (bands at 134 k-points) on 16 vCPUs (Intel Xeon), summing to 8.7 min.", "r²SCAN+SOC single point with band energies, 14 runs (10 atoms, 256 k-points): from 1.9 min (bands at 241 k-points) to 6.0 min (bands at 240 k-points) on 16 vCPUs (Intel Xeon), summing to 59 min.", "BoltzTraP2, band interpolation and Boltzmann transport, 4 runs (10 atoms, 36 bands): from 2.7 min (2,041 irreducible k-points) to 6.6 min (4,053 irreducible k-points) on 4 vCPUs, summing to 18 min.", "Together these used 19 vCPU-hours."]}}